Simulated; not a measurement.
{"formula": "Sr2Ni4SnSb3", "space_group": "P-4m2", "property": "optical response and colour of a metal", "method": {"name": "r²SCAN", "program": "dft", "known_error": "In our tests on 21 metals, its reflectance near 633 nm missed the measured one by 4 percentage points in the median, but by 19 to 28 in copper, TiN and AuAl₂, and in an earlier test by 38 in VN."}, "notes": ["The spectrum is that of independent particles, without local fields or spin–orbit coupling. The free electrons' damping isn't calculated, but taken as 0.1 eV. The transitions between bands are smeared by 0.1 eV, and their lifetimes, which would smooth peaks and dips, are left out.", "A reflectance is a flat surface's at normal incidence, and the colour is that of its mirror reflection in daylight. They and ε are means over polarisations. The film is free-standing and has that mean ε, and the sunlight is AM1.5G. The sphere is far smaller than the wavelength, and a value for a range is a mean over photon energy. The dip is the lowest clear local minimum from 390 to 750 nm, and its place is only rough.", "The lowest plasmon is taken as the first energy at which ε₁ rises through zero with an ε₂ under 2, or under 5 if that zero is sharp. The strongest peak of energy loss can lie far higher. Over 8 eV ε₁ often grazes zero, so the plasmon can be many eV wide, and another zero could have counted. Its energy hasn't been tested against measurement."], "structure": {"cell": {"a": 4.464, "c": 10.309}, "sites": [["Sr", "2g", 0, 0.5, 0.2414], ["Ni", "1a", 0, 0, 0], ["Ni", "1b", 0.5, 0.5, 0], ["Ni", "2g", 0, 0.5, 0.6266], ["Sn", "1c", 0.5, 0.5, 0.5], ["Sb", "1d", 0, 0, 0.5], ["Sb", "2g", 0, 0.5, 0.8761]], "relaxed_in": "r²SCAN", "starting_structure": "a calculated one from the Alexandria database"}, "values": {"unscreened_plasma_energy_of_free_electrons_eV": 4.3, "least_unscreened_plasma_energy_over_polarisations_eV": 3.14, "polarisation_of_plasmon_and_onset": "across c", "lowest_plasmon_eV": 14.09, "interband_onset_eV": null, "reflectance_percent": {"450 nm": 31, "550 nm": 39, "633 nm": 49, "650 nm": 50}, "permittivity_at_633_nm": {"ε1": -3.1, "ε2": 9.2}, "dip_in_reflectance": {"wavelength_nm": 470, "reflectance_percent": 31}, "interband_ε2": {"0.5 eV": 56, "0.75 eV": 26, "1 eV": 24, "1.25 eV": 15, "1.5 eV": 13, "2 eV": 8.7, "3 eV": 7.4, "5 eV": 6.8}, "plasmonic_quality_−ε1/ε2_at_633_nm": 0.33, "colour_CIELAB": {"L*": 69, "a*": 7, "b*": 11, "C*": 13}, "sunlight_absorbed_by_an_opaque_piece_percent": 45, "daylight_through_a_10_nm_film_percent": 48, "width_of_hyperbolic_range_eV": 0.0, "absorption_of_a_small_sphere_in_water_um2_per_um3": {"400 to 700 nm": 24, "700 to 1350 nm": 8.8}, "mean_interband_ε2_from_800_to_2500_nm": 24}, "ground_state": {"method": "r²SCAN", "program": "dft", "energy_above_hull_meV_per_atom": 23, "magnetic_order": "none"}, "notes_on_the_results": {"notes": ["The free electrons' plasma energy is 4.30 eV (4.8 across c and 3.1 along c). The plasmon is given for light polarised across c, where the crystal conducts best. That polarisation's ε₁ first rises through zero at 2.31 eV, but with an ε₂ of 8.1 that is too damped to count as a plasmon. The lowest zero that is sharp, or has little loss, is the plasmon at 14.09 eV.", "Up to 8 eV, the mean ε₂ of the transitions between bands has local peaks of 11 at 4.0 eV and 8.9 at 6.2 eV. For light polarised across c, the ε₂ of the transitions between bands is already over 1 at 0.3 eV, the lowest energy that is looked at, so no onset is given. A clear window, in which it stays under 1 just above the plasmon, is looked for only where the plasmon lies under 5 eV.", "At 633 nm, depending on the polarisation, it reflects 52% across c and 43% along c, a contrast of 8 points by the unrounded values.", "Between 0.5 and 5 eV, a small sphere of it in water absorbs with its most prominent peak at 2.26 eV, where its cross-section for each volume is 29 μm² per μm³ and ε is −0.46 + 5.2i for the polarisation that absorbs most. By 5 eV that cross-section has risen further, to 67. The sphere's plasmon needs ε₁ near −3.5 and a small ε₂.", "From 4.19 eV to 4.39 eV, ε₁ is negative for one polarisation and positive for another, and that is the widest of several such stretches. But to count as hyperbolic it has to be larger in size than ε₂ in both, and no such range is 0.05 eV wide. Within that stretch it comes nearest at 4.26 eV, where ε is −0.53 + 10i across c and 0.54 + 9.8i along c."]}, "run_times": {"this_property": ["r²SCAN single point with independent-particle optics (10 atoms, 294 k-points, 147-point k-mesh for the optics, 167 bands, k·p interpolation between the k-points): 2.0 min on 4 vCPUs (AMD EPYC)."]}}